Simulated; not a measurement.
{"formula": "Y4RhTe2S", "space_group": "P2/m", "property": "orbital make-up of the electronic states", "method": {"name": "r²SCAN+rVV10, with Löwdin's projections of the states", "program": "our DFT code", "known_error": "In our tests on 61 crystals, our DFT code and VASP agreed within 0.05 eV on a centre and 1 point on a share nine times in ten, but another choice of orbitals often changes a share by 10 to 60% of itself, and typically moves a centre by 0.1 eV, or by 0.3 for an early metal's d and 0.7 for a metal's p."}, "notes": ["Our DFT code projects the states on free atoms' orbitals, made orthogonal by Löwdin's method, and our own script averages over energy, so counts and shares are approximate.", "A shell's centre is the mean energy of the middle 80% of its filled states, over all its element's atoms, and its marks are the means around their 10% and 90% points. Its count includes its share of the bonds, so a formally empty shell has one too.", "Energies are from the Fermi level, and states are counted down to −12 eV, or −17 for Y 4d, Te 5s, Te 5p and S 3p. A shell may have gaps between its marks, so its centre is a mean and needn't be a level. Weight in a distant band can pull a mark far out, and the centre too.", "Densities of states are of both spins, and are converged to about 5%, except beside narrow peaks and in dips. Those at the Fermi level are averaged over about 0.1 eV, so beside a steep edge they take in its tail.", "The rest of the states lies in shells that aren't named, such as most elements' outer s, or in no orbital, as between the atoms. Most metals' empty p shells aren't projected on, so their neighbours' counts and shares take in part of that weight.", "The d shell of Y is wide enough to take in part of the neighbours' states, so its weight in the filled states and at the Fermi level can be too high.", "These states are calculated without spin–orbit coupling, which would split Te 5p."], "values": {"filled_shells": {"Y 4d": {"electrons_per_atom": 2.0, "centre_eV": -2.92, "lower_mark_eV": null, "upper_mark_eV": -0.2}, "Rh 4d": {"electrons_per_atom": 8.4, "centre_eV": -2.58, "lower_mark_eV": -3.2, "upper_mark_eV": -2.1}, "Te 5s": {"electrons_per_atom": 1.7, "centre_eV": -12.23, "lower_mark_eV": -12.6, "upper_mark_eV": -11.4}, "Te 5p": {"electrons_per_atom": 4.6, "centre_eV": -3.83, "lower_mark_eV": -5.2, "upper_mark_eV": -2.3}, "S 3p": {"electrons_per_atom": 4.7, "centre_eV": -5.11, "lower_mark_eV": -5.8, "upper_mark_eV": -3.8}}, "states_at_the_fermi_level_per_eV_per_atom": 0.56, "mean_states_per_eV_per_atom_in_ranges_from_the_fermi_level": {"−1.5 to 0 eV": 0.25, "−0.3 to 0 eV": 0.66, "0 to 0.3 eV": 0.52, "0 to 1.5 eV": 0.53}, "shares_at_the_fermi_level_percent": {"Y 4d": 73, "Rh 4d": 5, "Te 5p": 5, "S 3p": 1, "the rest": 15}, "states_at_the_fermi_level_per_eV_per_atom_of_its_element": {"Y 4d": 0.82, "Rh 4d": 0.22, "Te 5s": 0.01, "Te 5p": 0.11, "S 3p": 0.063}}, "structure": {"cell": {"a": 7.249, "b": 4.071, "c": 7.402, "beta": 108.87}, "sites": [["Y", "2m", 0.2581, 0, 0.7866], ["Y", "2n", 0.2246, 0.5, 0.2055], ["Rh", "1a", 0, 0, 0], ["Te", "1f", 0, 0.5, 0.5], ["Te", "1g", 0.5, 0, 0.5], ["S", "1e", 0.5, 0.5, 0]], "relaxed_in": "r²SCAN+rVV10", "starting_structure": "a calculated one from the Alexandria database"}, "ground_state": {"method": "r²SCAN+rVV10", "program": "our DFT code", "energy_above_hull_meV_per_atom": 54, "magnetic_order": "none"}, "notes_on_the_results": {"notes": ["Part of Y 4d lies far down, among the s bands, which pull its lower mark down to −7.9 eV, so that isn't given as a value.", "Within 1.5 eV of the Fermi level the density of states, per eV and atom and averaged over about 0.1 eV, is highest (0.71) at −0.25 eV. It stays above half of that from −0.53 to +0.62 eV. Unaveraged, it is under 0.002, as in a gap or a very light band, from about −1.57 to −1.02 eV."]}, "run_times": {"this_property": ["Our DFT code, r²SCAN+rVV10 single point with density of states (8 atoms, 225 k-points, 1,600-point k-mesh for the density of states): 41 s on 16 vCPUs (AMD EPYC)."]}}